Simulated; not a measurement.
{"material": "amorphous Ta₆₁Ti₂₆La₁₃ oxide", "nominal_atomic_percent": {"La": 4.01, "O": 69.14, "Ta": 18.83, "Ti": 8.02}, "how_its_cells_were_made": "The learned potential PET-MAD-S 1.6 cooled 6 melts of about 99 atoms (starting temperature 3800 to 4400 K) at 85 to 97 K/ps, with its pressure corrected to DFT's, to 45% of their starting temperature, and then to 300 K in a few ps. VASP, in r²SCAN+rVV10 without spin, then relaxed each glass's atoms and volume at 0 K. Springs kept the hot anions from pairing. So fast a quench leaves more disorder than a real glass has, and the composition may really crystallise or unmix.", "cell": "Number 4 of 6. One cell's values scatter about the glass's.", "atoms_in_the_cell": {"La": 4, "O": 67, "Ta": 18, "Ti": 8}, "structure": {"method": "A learned potential's quench, last relaxed in r²SCAN+rVV10 by our DFT code.", "cubic_cell_side_angstrom": 11.058, "positions_angstrom": {"La": [[2.8, 1.4, 0.52], [6.33, 10.72, 0.97], [1.02, 2.38, 4.15], [6.24, 9.54, 5.51]], "O": [[10.7, 9.58, 0.91], [3.49, 7.81, 0.95], [4.74, 7.85, 4.16], [5.3, 6.91, 8.64], [2.89, 1.27, 5.16], [2.19, 9.07, 3.3], [5.03, 2.59, 4.65], [2.66, 4.02, 4.29], [7.87, 5.45, 4.41], [6.5, 4.73, 7.36], [8.53, 9.6, 4.88], [2.01, 8.94, 6.25], [5.54, 2.69, 8.56], [4.15, 10.92, 10.32], [5.41, 8.81, 10.57], [6.17, 0.25, 3.86], [10.6, 9.54, 3.58], [3.21, 1.89, 9.06], [8.57, 4.94, 1.46], [10.44, 6.58, 10.93], [9.21, 7.57, 1.64], [9.25, 0.45, 6.5], [6.21, 6.25, 1.98], [10.5, 4.31, 3.26], [11.01, 4.18, 0.71], [6.96, 4.4, 10.27], [6.58, 0.54, 9.44], [8.79, 2.23, 10.8], [3.47, 2.21, 2.69], [0.51, 5.35, 5.71], [10.81, 8.74, 9.36], [1.13, 0.75, 2.39], [2.12, 10.06, 0.6], [2.31, 6.49, 4.28], [9.12, 5.07, 6.81], [3.42, 6.71, 6.46], [2.48, 8.62, 9.13], [10.53, 2.34, 8.12], [0.65, 0.15, 5.2], [6.64, 9.34, 7.85], [2.07, 6.05, 10.55], [0.82, 6.56, 8.13], [10.08, 3.05, 5.37], [6.12, 3.63, 2.33], [3.82, 10.57, 7.63], [10.57, 8.79, 6.77], [1.15, 3.97, 9.34], [0.76, 1.76, 10.36], [5.9, 1.99, 0.38], [3.57, 4.76, 1.68], [6.27, 7.05, 5.96], [4.96, 5.25, 4.34], [8.28, 10.2, 2.03], [0.99, 6.53, 1.94], [3.97, 10.19, 4.94], [8.1, 2.95, 8.33], [4.25, 10.99, 2.08], [4.17, 4.35, 6.64], [7.45, 2.72, 5.89], [5.45, 1.1, 6.75], [10.03, 6.66, 3.77], [8.01, 6.8, 8.98], [1.78, 3.32, 6.76], [1.4, 0.49, 7.67], [7.15, 8.2, 3.51], [8.02, 8.99, 10.46], [9.78, 4.62, 9.46]], "Ta": [[4.4, 0.71, 3.81], [6.64, 8.18, 9.21], [7.04, 2.4, 10.03], [0.98, 9.99, 2.26], [3.42, 9.11, 10.63], [9.13, 2.28, 6.78], [2.47, 10.82, 6.26], [8.2, 5.0, 8.42], [10.28, 5.8, 1.91], [4.43, 3.86, 3.15], [10.2, 10.09, 5.54], [9.76, 8.4, 10.9], [4.81, 0.83, 8.62], [5.69, 3.0, 6.5], [6.38, 6.51, 3.94], [2.42, 5.15, 5.76], [1.42, 2.33, 8.3], [9.83, 5.14, 4.89]], "Ti": [[2.6, 6.25, 1.18], [10.49, 3.04, 10.47], [0.93, 8.32, 8.0], [8.8, 8.9, 3.01], [0.53, 5.62, 9.69], [5.15, 6.1, 7.02], [6.87, 4.8, 1.14], [3.05, 8.04, 4.68]]}}, "density": {"method": "The volume that VASP's r²SCAN+rVV10 gave after the learned potential's quench.", "known_error": "It was 4% from the measured density (root mean square) in 45 oxide glasses and dense films.", "g_per_cm3": 6.47}, "thermal_conductivity": {"method": "Calculated by the harmonic theory of Allen and Feldman, in r²SCAN+rVV10 without spin, by our plane-wave PAW DFT code. That relaxed the cell's atoms again at its volume, to 0.003 eV/Å, and found its force constants by perturbation theory, at 500 eV and Γ. They were interpolated to 4×4×4 wavevectors, with the long-ranged forces of the Born charges. A mode's diffusivity sums its couplings to the others by the heat flux, and we gave that sum's delta function a Gaussian's standard deviation of 1.1 meV, which is four spacings of the lower half of the modes. The modes have Bose–Einstein statistics, and the structure is frozen at every temperature. Anharmonicity, the long free paths of sound waves, any electrons' heat and a film's interfaces are left out.", "known_error": "It usually reads low, and it failed its check on films. For about 55 bulk oxide glasses at room temperature, it gave a median 0.8 of the measured value, and 0.65 to 1.1 for eight in ten. About a quarter of those were measured as diffusivities, which we multiplied by our own heat capacities. For 19 oxide and nitride films the median was 0.8 too, but that range was 0.5 to 1.6, and it predicted the changes between one laboratory's films no better than assuming none. In–Zn and In–Ga–Zn oxides read 0.45 to 0.75, and no oxide of Hf or Zr could be checked. Other temperatures are nearly unchecked, and the cold values can be much lower still, as Si₃N₄'s was at 100 K.", "cautions": ["Some of these results are doubtful; see the notes after them."], "at_300_k_w_per_m_k": 0.73, "along_x_y_and_z_at_300_k_w_per_m_k": [0.788, 0.628, 0.773], "by_temperature_w_per_m_k": {"100 K": 0.375, "150 K": 0.508, "200 K": 0.606, "250 K": 0.677, "300 K": 0.73, "400 K": 0.799, "500 K": 0.838, "600 K": 0.863}, "notes_on_the_results": {"cautions": ["In this cell, some interpolated modes away from Γ are imaginary, and are left out."]}}, "dielectric_response": {"method": "Perturbation theory in r²SCAN+rVV10 by our DFT code, on a shifted 2×2×2 mesh, with the ions' part from the harmonic modes at Γ. One soft mode can dominate that part in a cell.", "known_error": "These weren't themselves checked against measurements. In 356 oxide cells both constants were a median 2% above those of a method in VASP, whose static constant erred by about 25% against measured oxides. That one was 1.6 to 1.8 times too high for five of nine films with much La or Zr, and only 0.4 to 0.6 of the four highest measured constants, those of Nb₂O₅, SrTa₂O₆, LaLuO₃ and a bismuth borate.", "electronic_dielectric_constant": 4.36, "static_dielectric_constant": 20.3, "mean_born_charges_e": {"La": 4.52, "O": -2.5, "Ta": 6.17, "Ti": 4.79}}, "run_times": ["r²SCAN+rVV10 relaxation, perturbation theory with a field and Allen–Feldman sums in our DFT code (97 atoms): 573 s on 16 vCPUs (AMD EPYC)."]}